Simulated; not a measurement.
{"formula": "LuFe2O4", "space_group": "P-1", "property": "relaxed structure and ground state", "method": {"name": "PBE+U (U = 3.5 eV on Fe)", "program": "dft", "in_general": "The crystal is relaxed with density functional theory in a plane-wave PAW code, using PBE+U, with spin. That is PBE, a GGA functional, with Dudarev's U of 2.4 eV on V, 2.8 eV on Cr, 3.9 eV on Mn, 3.5 eV on Fe, 3.32 eV on Co, 6.2 eV on Ni, 4.38 eV on Mo and 6.2 eV on W. DFT starts from a learned potential's guess (PET-MAD or PET-OMat) where that lies near the starting structure, and from the starting structure too where the guess goes far. A few collinear magnetic orders are tried wherever a moment survives, and the relaxation keeps the starting symmetry unless such an order, or an order of the orbitals, lowers it. All this is at 0 K, for perfectly ordered crystals, without zero-point energy, spin–orbit coupling or long-range dispersion forces. Each U acts on the metal's d orbitals, made orthogonal to its neighbours' orbitals. The values are those that Wang et al. use (2021, Sci. Rep. 11, 15496), but we refitted V's, Cr's and Fe's to measured enthalpies, since theirs act on other orbitals and are too strong on these. With a U the d electrons can settle in several states. So where a magnetic ion's electrons have a choice of orbitals, or a magnet has little or no gap, the DFT code searches for the lowest state within the cell. Where its orbitals have less symmetry than the crystal, the atoms are free to follow.", "caveats": ["The reference energies of O₂, F₂, Cl₂ and each metal with a U, and most values of U, were fitted to measured formation enthalpies, which may have included this crystal's."]}, "caution": "Some of these results are doubtful; see the notes after them.", "values": {"volume_Å3_per_atom": 12.74, "density_g_per_cm3": 6.53, "formation_energy_eV_per_atom": -2.392, "band_gap_eV": 1.4, "least_direct_gap_eV": 1.4, "magnetic_order": "antiferromagnetic", "net_spin_moment_μB_per_formula_unit": 0.0, "largest_atomic_spin_moment_μB": 3.68}, "structure": {"cell": {"a": 3.415, "b": 5.981, "c": 8.978, "alpha": 76.57, "beta": 89.92, "gamma": 89.71}, "sites": [["Lu", "2i", 0.2494, 0.2567, 0.4949], ["Fe", "2i", 0.2557, 0.0337, 0.1527], ["Fe", "2i", 0.2661, 0.4621, 0.8574], ["O", "2i", 0.245, 0.105, 0.8796], ["O", "2i", 0.2511, 0.5383, 0.6203], ["O", "2i", 0.2506, 0.9582, 0.377], ["O", "2i", 0.2567, 0.3588, 0.1117]], "relaxed_in": "PBE+U (U = 3.5 eV on Fe)", "starting_structure": "a calculated one from the Materials Project", "before_relaxation": {"space_group": "R-3m", "cell": {"a": 3.471, "c": 25.368}, "sites": [["Lu", "3a", 0, 0, 0], ["Fe", "6c", 0, 0, 0.2143], ["O", "6c", 0, 0, 0.1284], ["O", "6c", 0, 0, 0.293]]}}, "notes_on_the_results": {"notes": ["Relaxed LuFe₂O₄: space group P-1, 14 atoms in the primitive cell, 12.74 Å³ per atom, 6.53 g/cm³", "The crystal began in space group R-3m with 7 atoms in the primitive cell, and lost some of that symmetry.", "Neighbours: Lu has 6 O at 2.21 to 2.29 Å [LuO₆ octahedron, angles 80 to 101°]. Fe1 has 5 O (4 at 1.89 to 1.96 and 1 at 2.39 Å) [FeO₅ trigonal bipyramid]. Fe2 has 5 O at 2.01 to 2.22 Å [FeO₅ trigonal bipyramid]. O1 has 4 Fe (3 at 1.94 to 2.10 and 1 at 2.39 Å). O2 and O3 have 1 Fe at 1.96 to 2.07 Å and 3 Lu at 2.21 to 2.29 Å. O4 has 4 Fe at 1.89 to 2.22 Å. The shortest Fe–Fe distance is 3.14 Å, Lu–Lu 3.38 Å and Lu–Fe 3.62 Å.", "Formation energy: −2.392 eV per atom, from hcp Lu (space group P6_3/mmc), Fe's fitted energy and O₂'s fitted energy.", "Magnetism: antiferromagnetic, with no net moment. Spins are parallel out to 3.14 Å, and opposed in all of the Fe1–Fe2 pairs at 3.23 Å and in all of the Fe2–Fe2 pairs at 3.25 Å. The moments within atomic spheres, whose radii are about 0.4 of each atom's shortest bond and so grow with it, are Fe2 ±3.30, Fe1 ±3.68, O4 ±0.13, O3 ±0.12 μB.", "This is the lowest state found from 13 collinear starts. On the structure to which parallel spins first relaxed, rougher runs with fewer k-points give the states these energies in meV per Fe, by the share of Fe–Fe pairs that are opposed: this order (2/3 at 3.13 Å, 1/3 at 4.69 Å and 1/3 at 6.37 Å), −46; 1/3 at 3.13 Å, all at 4.69 Å and 1/3 at 6.37 Å, −45; 1/3 at 3.13 Å, 2/3 at 4.69 Å and 2/3 at 6.37 Å, −44; 2/3 at 3.13 Å, none at 4.69 Å and 2/3 at 6.37 Å, −43; all at 3.13 Å, all at 4.69 Å and all at 6.37 Å, −5.5; parallel, 0. With each relaxed and with the full k-points, this state lies 115 meV per Fe below parallel spins. The list leaves out further states, from −41 up. In the list, the states at −46, −45, −43, −5.5 and 0 are metals.", "This order ends lower than in the list, after a relaxation that strains the crystal by up to 3.4% and shifts atoms by up to 0.13 Å.", "Parallel spins gain 33 meV per Fe by a distortion that changes the crystal's symmetry, to which an opposed order led, and the comparison allows for that.", "Occupations of the d shells' natural orbitals, out of 1 for each spin, with U = 3.5 eV on Fe: Fe2, majority 1.00 × 2, 0.99 × 2, 0.98 and minority 0.98, 0.13, 0.08, 0.06, 0.04; Fe1, majority 1.00 × 2, 0.99 × 3 and minority 0.27, 0.24, 0.20, 0.13, 0.11.", "These electrons may settle in several states, and this is the lowest that a search found in this cell. Their orbitals have less symmetry than the starting structure, and the atoms were free to follow. A run that starts from free atoms' orbitals, with high parallel spins, ends instead in a metal. That lies 34 meV per atom above the lowest state that a search of the orbitals finds, with both on a starting guess that a learned potential had relaxed and DFT hadn't.", "Band gap (PBE+U): 1.40 eV, direct. That is in the zone of the magnetic cell, which is twice as large as the crystal's primitive cell and folds its bands."]}, "run_times": {"this_calculation": ["PBE+U single point (7 atoms, 121 k-points, spin-polarised): 6 s on 4 vCPUs (AMD EPYC).", "PBE+U search for the lowest filling of the orbitals, 3 runs (spin-polarised, light settings): from 30 s (7 atoms, 30 k-points) to 2.6 min (28 atoms, 12 k-points) on 4 vCPUs, summing to 4.3 min.", "PBE+U single point, 17 runs: from 5 s (7 atoms, 200 k-points, light settings) to 19 s (7 atoms, 121 k-points, spin-polarised) on 4 vCPUs, summing to 3.5 min.", "PBE+U single point, 12 runs (spin-polarised): from 8 s (14 atoms, 120 k-points, light settings) to 81 s (14 atoms, 720 k-points) on 16 vCPUs, summing to 6.5 min.", "PBE+U relaxation, 9 runs (spin-polarised): from 11 s (7 atoms, 432 k-points, 6 steps) to 4.9 min (28 atoms, 120 k-points, 16 steps) on 16 vCPUs, summing to 12 min.", "PBE+U single point with band energies, 2 runs (28 atoms, 360 k-points, spin-polarised): 2.4 min (bands at 105 k-points) and 2.7 min (bands at 23 k-points) on 16 vCPUs (AMD EPYC).", "Together these used 6.8 vCPU-hours."]}}